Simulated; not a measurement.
{"formula": "Ga4As3N", "space_group": "P-43m", "property": "phonon spectrum", "method": {"name": "harmonic phonons by finite displacements in r²SCAN", "program": "The DFT code for the forces and phonopy 4.13 for the interpolation, with our own scripts for the force constants and sums", "known_error": "In our tests on crystals that r²SCAN makes metals without moments, the entropy at 298 K was typically 2% from the measured one and at worst 13% too low (13 crystals), the highest optical frequency at Γ, without any longitudinal shift, typically 4% and at worst 14% (14), and the zone's boundary wasn't tested."}, "notes": ["The force constants are from frozen waves at 4 distinct wavevectors, on a superlattice that is at least 10 Å across.", "The electrons are smeared by 0.15 eV, which weakens any anomaly that comes from the Fermi surface.", "The sums over the modes are given whether or not the crystal survives to each temperature, and leave out anharmonicity, thermal expansion and the electrons' part.", "The k-points can move a metal's low modes far: in our tests a denser mesh raised one by half in one metal, and made a large imaginary one real in another.", "An instability that the Fermi surface causes between the calculated wavevectors could be missed, as could a weak one to a uniform strain.", "The Debye temperature is that of a Debye spectrum with the same mean frequency, and can lie far from the usual one, which rests on the sound waves.", "The dispersion's lines are in the reciprocal axes of the conventional cell, and run from Γ up to the wave that doubles the primitive cell. A point with * is interpolated, which is least sure for the lowest branches, and can make a real mode imaginary."], "caution": "Some of these results are doubtful; see the notes after them.", "structure": {"cell": {"a": 5.374}, "sites": [["Ga", "4e", 0.2226, 0.2226, 0.2226], ["As", "3c", 0, 0.5, 0.5], ["N", "1a", 0, 0, 0]], "relaxed_in": "r²SCAN", "starting_structure": "an ordered model of a disordered alloy, made by putting other elements into a structure from the Materials Project or the Crystallography Open Database and relaxing it with the learned potential PET-OMat"}, "values": {"has_imaginary_modes": false, "highest_frequency_cm-1": 491, "optical_frequencies_at_gamma_cm-1": [94, 94, 94, 97, 97, 97, 238, 242, 242, 242, 257, 257, 257, 257, 257, 264, 264, 264, 442, 442, 442], "frequencies_at_zone_boundary_cm-1": {"R": [62, 62, 70, 70, 70, 75, 75, 75, 202, 229, 229, 229, 249, 255, 255, 255, 260, 260, 260, 266, 266, 444, 444, 444], "M": [68, 84, 89, 89, 108, 111, 124, 124, 158, 184, 184, 195, 246, 252, 253, 253, 253, 260, 269, 269, 285, 461, 461, 469], "X": [69, 69, 90, 90, 113, 113, 122, 130, 141, 163, 215, 218, 227, 227, 257, 257, 261, 266, 266, 268, 292, 455, 455, 491]}, "dispersion_cm-1": {"(ζ, 0, 0)": {"ζ = 0": [0, 0, 0, 94, 94, 94, 97, 97, 97, 238, 242, 242, 242, 257, 257, 257, 257, 257, 264, 264, 264, 442, 442, 442], "ζ = 1/8*": [24, 24, 41, 94, 94, 98, 99, 99, 102, 225, 240, 240, 240, 250, 258, 258, 260, 263, 263, 263, 267, 444, 444, 450], "ζ = 1/4*": [46, 46, 80, 94, 94, 105, 105, 110, 112, 204, 231, 234, 234, 238, 259, 259, 261, 264, 264, 266, 278, 449, 449, 468], "ζ = 3/8*": [62, 62, 92, 92, 111, 111, 111, 123, 127, 180, 220, 225, 229, 229, 258, 258, 261, 266, 266, 268, 288, 453, 453, 484], "ζ = 1/2": [69, 69, 90, 90, 113, 113, 122, 130, 141, 163, 215, 218, 227, 227, 257, 257, 261, 266, 266, 268, 292, 455, 455, 491]}, "(ζ, ζ, 0)": {"ζ = 0": [0, 0, 0, 94, 94, 94, 97, 97, 97, 238, 242, 242, 242, 257, 257, 257, 257, 257, 264, 264, 264, 442, 442, 442], "ζ = 1/8*": [34, 35, 56, 95, 97, 97, 101, 101, 107, 220, 226, 237, 242, 254, 255, 258, 262, 263, 265, 265, 268, 446, 450, 451], "ζ = 1/4*": [58, 68, 92, 93, 102, 108, 110, 111, 125, 196, 201, 223, 235, 252, 253, 258, 262, 264, 268, 269, 276, 456, 462, 463], "ζ = 3/8*": [70, 85, 90, 96, 98, 112, 120, 127, 144, 183, 186, 207, 239, 250, 252, 257, 261, 261, 269, 270, 282, 463, 464, 466], "ζ = 1/2": [68, 84, 89, 89, 108, 111, 124, 124, 158, 184, 184, 195, 246, 252, 253, 253, 253, 260, 269, 269, 285, 461, 461, 469]}, "(ζ, ζ, ζ)": {"ζ = 0": [0, 0, 0, 94, 94, 94, 97, 97, 97, 238, 242, 242, 242, 257, 257, 257, 257, 257, 264, 264, 264, 442, 442, 442], "ζ = 1/8*": [40, 40, 69, 95, 95, 95, 107, 107, 108, 216, 224, 224, 249, 255, 255, 255, 263, 263, 266, 266, 269, 451, 451, 452], "ζ = 1/4*": [62, 62, 90, 90, 92, 114, 116, 116, 138, 195, 205, 205, 248, 253, 253, 253, 262, 262, 270, 270, 276, 459, 459, 462], "ζ = 3/8*": [65, 65, 79, 80, 80, 92, 92, 94, 184, 210, 219, 219, 248, 253, 253, 254, 261, 261, 269, 269, 270, 451, 451, 453], "ζ = 1/2": [62, 62, 70, 70, 70, 75, 75, 75, 202, 229, 229, 229, 249, 255, 255, 255, 260, 260, 260, 266, 266, 444, 444, 444]}}, "density_of_states": {"bin_width_cm-1": 25, "percent_of_modes": [0, 1, 6, 14, 12, 2, 2, 4, 7, 8, 27, 3, 0, 0, 0, 0, 0, 1, 11, 1]}, "mean_frequency_cm-1": 217, "mean_frequency_by_element_cm-1": {"Ga": 181, "As": 190, "N": 442}, "debye_temperature_of_the_mean_frequency_K": 417, "widest_gap_cm-1": 150, "branch_groups": [{"branches": 21, "range_cm-1": [0, 292], "kinetic_energy_percent": {"Ga": 56, "As": 43}}, {"branches": 3, "range_cm-1": [442, 491], "kinetic_energy_percent": {"N": 94}}], "zero_point_energy_meV_per_atom": 40.4, "vibrational_free_energy_meV_per_atom": {"50 K": 40, "100 K": 37, "200 K": 21, "298 K": -4, "600 K": -124, "1000 K": -341}, "vibrational_entropy_J_per_K_mol_atoms": {"50 K": 2.7, "100 K": 9.1, "200 K": 20.6, "298 K": 29.1, "600 K": 45.6, "1000 K": 58.1}, "isochoric_heat_capacity_J_per_K_mol_atoms": {"50 K": 5.7, "100 K": 12.9, "200 K": 20.0, "298 K": 22.4, "600 K": 24.2, "1000 K": 24.7}, "isochoric_specific_heat_at_298_K_J_per_g_K": 0.346, "mean_on_site_force_constant_N_per_m": {"Ga": 162, "As": 189, "N": 166}, "rms_displacement_along_one_axis_at_298_K_Å": {"Ga": 0.085, "As": 0.08, "N": 0.079}, "rms_displacement_along_one_axis_at_0_K_Å": {"Ga": 0.042, "As": 0.039, "N": 0.055}}, "ground_state": {"method": "r²SCAN", "program": "dft", "energy_above_hull_meV_per_atom": 221, "magnetic_order": "none"}, "notes_on_the_results": {"notes": ["The zone's boundary is listed only where a wave doubles the cell. The softest mode there has 56% of its kinetic energy on As and 44% on Ga. As moves furthest.", "It's calculated as a metal, without LO–TO splitting, so if the real crystal has a gap, the top of each band of modes may be too low.", "The remaining notes are on the crystal's structure and ground state.", "The ground state's bands, in r²SCAN, touch or overlap only slightly, and that functional can close a real gap."]}, "run_times": {"this_property": ["r²SCAN single point (8 atoms, 864 k-points): 19 s on 4 vCPUs (AMD EPYC).", "r²SCAN single point, 14 runs: from 22 s (8 atoms, 864 k-points) to 1.8 min (16 atoms, 432 k-points) on 16 vCPUs (AMD EPYC), summing to 16 min.", "phonopy, phonon spectrum and thermal properties from given force constants (8 atoms): 1 s on 4 vCPUs (AMD EPYC).", "phonopy, phonon density of states from given force constants (8 atoms): 1 s on 4 vCPUs (Intel Xeon).", "phonopy, phonon dispersion from given force constants (8 atoms): 2 s on 4 vCPUs (Intel Xeon).", "Together these used 4.4 vCPU-hours."]}}